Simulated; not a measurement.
{"formula": "MnZrTe3", "space_group": "P2_1/m", "property": "effective masses", "method": {"name": "r²SCAN+rVV10 without spin–orbit coupling or phonons, as the bare bands' conductivity masses, averaged over each edge's carriers at 300 K", "program": "The DFT code and BoltzTraP2 26.3.1", "known_error": "We have no test on magnets, whose masses depend strongly on the functional."}, "notes": ["A carrier's mass is the harmonic mean over directions.", "The distance to the next band is the least at one k-point, among the states within 0.1 eV of the edge.", "The moments are held in their order, which a real crystal may have lost at 300 K. Another order, even of nearly the same energy, can halve or double a heavy mass.", "The remaining notes are on the crystal's structure and ground state.", "The ground state's band edges weren't searched for again with spin–orbit coupling, so its gap with that may be too wide. The ground state's two gaps alone don't show whether spin–orbit coupling has inverted the bands.", "r²SCAN+rVV10 can choose the wrong magnetic order, or give one to a crystal that really has none."], "caution": "Some of these results are doubtful; see the notes after them.", "values": {"electron_mass_mₑ": 0.66, "electron_masses_by_direction_mₑ": {"along b": 0.44, "along [101]": 0.66, "along [10−1]": 1.3}, "electron_density_of_states_mass_mₑ": 0.99, "effective_density_of_conduction_states_at_300_K_per_cm3": 2.5e+19, "distance_to_the_next_conduction_band_of_its_spin_eV": 0.28, "hole_mass_mₑ": 0.96, "hole_masses_by_direction_mₑ": {"at 13° from [10−1]": 0.73, "along b": 0.8, "at 13° from [101]": 1.9}, "hole_density_of_states_mass_mₑ": 2.1, "effective_density_of_valence_states_at_300_K_per_cm3": 7.4e+19, "distance_to_the_next_valence_band_of_its_spin_eV": 0.02}, "structure": {"cell": {"a": 8.147, "b": 4.012, "c": 8.221, "beta": 96.16}, "sites": [["Mn", "2e", 0.1325, 0.25, 0.1629], ["Zr", "2e", 0.6196, 0.25, 0.2661], ["Te", "2e", 0.1133, 0.25, 0.8137], ["Te", "2e", 0.3201, 0.25, 0.4683], ["Te", "2e", 0.6234, 0.25, 0.8926]], "relaxed_in": "r²SCAN+rVV10", "starting_structure": "a calculated one from the Alexandria database"}, "ground_state": {"method": "r²SCAN+rVV10", "program": "dft", "energy_above_hull_meV_per_atom": 86, "magnetic_order": "antiferromagnetic"}, "notes_on_the_results": {"notes": ["Spin–orbit coupling, which is left out, takes much of r²SCAN+rVV10's gap, so the real masses may be far from these, and even several times lighter.", "The gap of these bands, 0.21 eV, is well under HSE06's, 0.45, so their edges may be other states than the real ones, or have other shapes.", "The real crystal may be a metal, without these band edges.", "The magnetic cell is twice as large as the crystal's primitive cell. That folds the bands, so the next band can be the same one, brought from another wavevector.", "The remaining notes are on the crystal's structure and ground state.", "Calculated moments can open a gap as narrow as this crystal's in one that is really a metal, as r²SCAN's do in TaSe₂, though a real gap may also be wider."]}, "run_times": {"this_property": ["r²SCAN+rVV10 single point with band energies, 7 runs (20 atoms, 162 k-points, spin-polarised): from 46 s (bands at 2 k-points) to 3.8 min (bands at 320 k-points) on 16 vCPUs (AMD EPYC), summing to 14 min.", "BoltzTraP2, band interpolation and Boltzmann transport (20 atoms, 18 bands, 687 irreducible k-points): 16 s on 4 vCPUs (AMD EPYC).", "Together these used 3.8 vCPU-hours."]}}